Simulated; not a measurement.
{"formula": "MnGa4", "space_group": "Im-3m", "property": "sound speeds, the Debye temperature, and rough estimates of the thermal conductivity", "method": {"name": "Christoffel's equation for sound, starting from the crystal as relaxed in r²SCAN", "program": "VASP 6.6.1", "run_in": "r²SCAN", "by_quantity": ["Debye temperature, longitudinal speed of sound, transverse speed of sound: r²SCAN, from the elastic constants"], "in_general": "The elastic constants, from strained cells in the ground state's own method, give the speeds and the Debye temperature. Cahill's model gives the conductivity of a glass, and Slack's formula a rough one for the crystal, with no scattering calculated and the anharmonicity guessed from Poisson's ratio. In our test on 51 measured crystals, with r²SCAN's elastic constants, Slack's was typically off by a factor of 2.6, either way. The ground state's own program gives the stresses. Our own scripts fit the elastic constants to them, and apply the published formulas."}, "structure": {"cell": {"a": 5.576}, "sites": [["Mn", "2a", 0, 0, 0], ["Ga", "8c", 0.25, 0.25, 0.25]], "relaxed_in": "r²SCAN", "starting_structure": "a calculated one from the Materials Project"}, "values": {"longitudinal_sound_speed_of_a_polycrystal_in_km/s": 5.23, "shear_sound_speed_of_a_polycrystal_in_km/s": 3.21, "Debye_mean_of_the_sound_speeds_in_km/s": 3.54, "highest_sound_speed_in_any_direction_in_km/s": 5.34, "lowest_sound_speed_in_any_direction_in_km/s": 3.02, "acoustic_impedance_of_a_polycrystal_in_MRayl": 33.5, "Debye_temperature_from_the_elastic_constants_in_K": 407, "least_lattice_thermal_conductivity_at_300_K_by_Cahill's_model_in_W/(m_K)": 0.87, "lattice_thermal_conductivity_at_300_K_by_Slack's_formula_in_W/(m_K)": null}, "notes_on_the_results": {"notes": ["Sound, from the elastic constants by VASP's r²SCAN: in a polycrystal 5.23 km/s lengthwise and 3.21 in shear, from a bulk modulus of 87.5 GPa, a shear modulus of 65.7 GPa and a density of 6.39 g/cm³. Its acoustic impedance is 33.5 MRayl.", "The three waves' speeds in km/s are 5.08, 3.33 and 3.33 along a. Over all directions they range from 3.02 to 5.34.", "Debye temperature: 407 K, from a mean speed of 3.54 km/s, which is over the single crystal's directions and weights the slowest waves most.", "Cahill's model gives 0.87 W/(m K) at 300 K for the conductivity that its lattice would have as a glass, which is roughly the least that it could have.", "In r²SCAN it is a metal, whose electrons carry and scatter heat, so Slack's estimate is left out."]}, "run_times": {"this_calculation": ["The learned potential PET-OMat, finite-difference Hessian to precondition DFT's relaxation, 3 runs (10 atoms): 1 s each on 4 vCPUs (AMD EPYC), summing to 3 s.", "VASP, r²SCAN relaxation in a fixed cell for the elastic constants, 2 runs (10 atoms, 11×11×11 k-mesh, spin-polarised, 1 step): 17 to 22 min each on 32 vCPUs (AMD EPYC).", "VASP, r²SCAN relaxation in a fixed cell for the elastic constants (10 atoms, 11×11×11 k-mesh, spin-polarised, 1 step): 12 min on 16 vCPUs (AMD EPYC).", "Together these used 24 vCPU-hours."]}}